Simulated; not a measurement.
{"title": "Y dissolved in β-W", "series": ["Guests in β-W, on the host's site", "Y in elemental metals, on the host's site"], "method": "Plane-wave PAW DFT in our DFT code, in a neutral periodic cell of the ideal crystal, of fixed size, at 0 K, with no zero-point energy or spin–orbit coupling. The learned potential PET-OMat-S 1.0 proposed starting structures, and gives none of the values. r²SCAN relaxed them with quicker settings: a 2×2×2 k-mesh, a smearing of 0.2 eV, coarser grids, larger cores for a host's late metals, and plane waves that fade out around 390 eV. r²SCAN's energies are single points at those structures, on a 5×5×5 mesh (interpolated from a coarser one) with that cutoff at 390 eV and a search for lower electronic and magnetic states, and are extrapolated from a smearing of 0.1 eV to none. PBEsol, RPBE and optB86b-vdW gave single points on the coarse mesh, with spin only where r²SCAN has moments and with those structures stretched to each one's own lattice, and take r²SCAN's correction for the mesh.", "definitions": "A solution energy is that of putting one guest atom in the crystal, and is positive where that costs energy. The guest comes from hexagonal close-packed Y. A removed host atom joins the host. A relaxation volume is by how much the defect would swell a free crystal, from the cell's pressure. The strain energy is roughly what that swelling would take off the solution energy, and hasn't been taken off. A route's highest saddle includes the making of any vacancy, and so is its activation energy in equilibrium, along its easiest direction. Routes and sites that aren't listed aren't compared, and may be lower.", "known_errors": "These solution energies haven't been checked against measurements. In metals, solutes' activation energies by vacancies were on average 6% off the measured ones, and their differences 74%. That misses our mark for the differences. In tests, a final mesh 1.6 times as dense moved 9 solution energies by 0.03 eV on average (0.9% of their size, and 0.06 eV at most). Cells of twice the size moved 15 solution energies by 0.05 eV on average (1.4% of their size, and 0.19 eV at most). VASP in our DFT code's place moved 9 solution energies by 0.01 eV on average (0.3% of their size, and 0.03 eV at most).", "host": {"name": "β-W", "structure": "A15 (the β phase)", "space_group": "Pm-3n (223)", "r²SCAN lattice constants, Å": [5.054, 5.054, 5.054], "r²SCAN bulk modulus, GPa": 314, "supercell": "128 sites, at least 14.29 Å from their images"}, "sites": {"on the W site": {"solution energy, eV": {"r²SCAN": 2.55, "PBEsol": 2.32, "RPBE": 2.4, "optB86b-vdW": 2.21}, "agreement": "r²SCAN, PBEsol, RPBE and optB86b-vdW put it from 2.21 to 2.55 eV, a spread of 13% of r²SCAN's value.", "in r²SCAN": {"guest's nearest atoms' distances, Å": {"W": [2.62, 2.62, 2.89, 2.89, 2.89, 2.89, 3.13, 3.13, 3.13, 3.13, 3.13, 3.13, 3.13, 3.13]}, "guest's Bader charge, e": 1.29, "guest's Bader volume, Å³": 12.3, "guest's moment, μB": 0.0, "relaxation volume, Å³": 7.3, "those distances in the perfect crystal, Å": {"W": [2.53, 2.53, 2.83, 2.83, 2.83, 2.83, 3.09, 3.09, 3.09, 3.09, 3.09, 3.09, 3.09, 3.09]}, "guest's distance from the site, Å": 0.0, "largest move of a host atom, Å": 0.09, "strain energy of the fixed cell, eV": 0.03, "atoms around the guest (x y z from it, Å)": "W -2.62 0.00 0.00; W 2.62 0.00 0.00; W 1.29 -2.59 0.00; W 1.29 2.59 0.00; W -1.29 0.00 2.59; W -1.29 0.00 -2.59; W -1.26 -2.56 1.27; W -1.26 -2.56 -1.27; W -1.26 2.56 -1.27; W -1.26 2.56 1.27; W 1.26 -1.27 -2.56; W 1.26 -1.27 2.56; W 1.26 1.27 2.56; W 1.26 1.28 -2.56", "each Wyckoff site's energy over the lowest, with the quicker settings, eV": [["2a", 1.0], ["6c", 0.0]]}}}, "compared": {"each route's highest saddle over the guest on its lowest site, eV": {"by vacancies": {"r²SCAN": 5.94, "PBEsol": 5.84, "RPBE": 5.57, "optB86b-vdW": 5.7}}}, "run_times": ["r²SCAN relaxation of the perfect supercell, in our DFT code (128 atoms): 149 s on 16 vCPUs (AMD EPYC).", "r²SCAN single points at the full cutoff, on the fine mesh with a search for lower electronic states, and on the coarse mesh, in our DFT code (128 atoms): 1,585 s on 16 vCPUs (AMD EPYC).", "single points in PBEsol, RPBE, optB86b-vdW, in our DFT code (128 atoms): 244 s on 8 vCPUs (AMD EPYC).", "relaxations of a reference crystal or molecule in each functional, in our DFT code, 6 runs (1 to 8 atoms): 4 to 27 s each on 8 vCPUs (AMD EPYC, Intel Xeon).", "a search for single sites' forms with the learned potential PET-OMat-S 1.0, which only proposes structures (128 atoms): 82 s on 4 vCPUs (AMD EPYC).", "r²SCAN relaxations of one site, in our DFT code (128 atoms): 625 s on 8 vCPUs (AMD EPYC 9755).", "r²SCAN single points at the full cutoff, on the fine mesh with a search for lower electronic states, and on the coarse mesh, in our DFT code (128 atoms): 48 s on one H100.", "single points in PBEsol, RPBE, optB86b-vdW, in our DFT code (128 atoms): 12 s on one H100."]}